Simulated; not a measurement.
{"formula": "La5Si3", "space_group": "I4/mcm", "property": "relaxed structure and ground state", "method": {"name": "r²SCAN", "program": "dft", "in_general": "The crystal is relaxed with density functional theory in a plane-wave PAW code, using r²SCAN, a meta-GGA functional, with spin. DFT starts from a learned potential's guess (PET-MAD or PET-OMat) where that lies near the starting structure, and from the starting structure too where the guess goes far. A few collinear magnetic orders are tried wherever a moment survives, and the relaxation keeps the starting symmetry unless such an order lowers it. All this is at 0 K, for perfectly ordered crystals, without zero-point energy, spin–orbit coupling, a Hubbard U or long-range dispersion forces."}, "values": {"volume_Å3_per_atom": 28.32, "density_g_per_cm3": 5.71, "formation_energy_eV_per_atom": -0.677, "cohesive_energy_eV_per_atom": 4.88, "band_gap_eV": 0.0, "magnetic_order": "ferromagnetic", "net_spin_moment_μB_per_formula_unit": 0.92, "largest_atomic_spin_moment_μB": 0.35}, "structure": {"cell": {"a": 8.035, "c": 14.037}, "sites": [["La", "4c", 0, 0, 0], ["La", "16l", 0.1789, 0.6789, 0.1471], ["Si", "4a", 0, 0, 0.25], ["Si", "8h", 0.3887, 0.8887, 0]], "relaxed_in": "r²SCAN", "starting_structure": "a measured one from the Crystallography Open Database", "before_relaxation": {"space_group": "I4/mcm", "cell": {"a": 7.976, "c": 14.107}, "sites": [["La", "4c", 0, 0, 0], ["La", "16l", 0.1769, 0.6769, 0.1466], ["Si", "4a", 0, 0, 0.25], ["Si", "8h", 0.3865, 0.8865, 0]]}}, "measured": ["Measured at an unlisted temperature: a = 7.976 Å and c = 14.107 Å (Gout et al., Journal of Alloys and Compounds 338, 153, 2002; COD 1531377). The relaxed volume is 1.0% larger. In the measured cell, the relaxed fractional coordinates put every atom within 0.03 Å of its measured place."], "notes_on_the_results": {"notes": ["Relaxed La₅Si₃: space group I4/mcm, 16 atoms in the primitive cell, 28.32 Å³ per atom, 5.71 g/cm³", "Neighbours: La1 has 6 Si (4 at 3.25 and 2 at 3.51 Å) and 8 La at 3.60 Å. La2 has 5 Si (1 at 3.15, 2 at 3.16 and 2 at 3.29 Å) and 11 La (3 at 3.31 to 3.60 and 8 at 4.07 to 4.18 Å). Si1 has 10 La (8 at 3.29 and 2 at 3.51 Å). Si2 has 1 Si at 2.53 Å and 8 La (2 at 3.15, 4 at 3.16 and 2 at 3.25 Å).", "Formation energy: −0.677 eV per atom, from double hcp La (space group P6_3/mmc) and Si (space group Fd-3m).", "Cohesive energy: 4.88 eV per atom, from free atoms. The elements' own are La 3.93, Si 4.67. The calculated values leave out spin–orbit coupling, which lowers the cohesive energy of this crystal by 0.05 eV per atom, to 4.83. That estimate has only the changes in the elements' own cohesive energies.", "Magnetism: ferromagnetic, with a net moment of 0.92 μB per formula unit (μ₀M = 0.047 T). The moments within atomic spheres, whose radii are about 0.4 of each atom's shortest bond and so grow with it, are La1 0.35, La2 0.05, Si1 −0.05 μB.", "This is the lowest state found from nine collinear starts. On the structure relaxed from parallel spins, rougher runs with fewer k-points give the states these energies in meV per magnetic atom, by the share of La1–La1 pairs that are opposed: parallel, 0; none at 5.68 Å and half at 7.02 Å, +17.2; none at 5.68 Å and all at 7.02 Å, +39; half at 5.68 Å and half at 7.02 Å (0.2 μB on La), +48. With each relaxed and with the full k-points, the best other state of short period lies 40 meV per magnetic atom higher. An order that turns over less often, as with two layers up and two down, or unevenly, as with one spin in four, lies closer to parallel spins, at +17.9 meV per magnetic atom with the full k-points, but isn't counted as the best other state. The list leaves out further states, from +60 up. The atoms that count as magnetic here are 1/5 of the La.", "Band gap (r²SCAN): none, so it is a metal. The density of states at the Fermi level, averaged over about 0.1 eV, is 0.66 per eV per atom. Its spin polarisation is 43%, in favour of the majority spin."]}, "run_times": {"this_calculation": ["r²SCAN single point, 4 runs (16 atoms): from 9 s (75 k-points, light settings) to 29 s (72 k-points, spin-polarised, light settings) on 4 vCPUs (AMD EPYC), summing to 92 s.", "r²SCAN single point, 10 runs (spin-polarised): from 17 s (16 atoms, 108 k-points, light settings) to 96 s (32 atoms, 64 k-points, light settings) on 16 vCPUs, summing to 5.6 min.", "r²SCAN relaxation, 2 runs (spin-polarised): 38 s (16 atoms, 5×5×5 k-mesh, 5 steps) and 80 s (32 atoms, 75 k-points, 4 steps) on 16 vCPUs.", "r²SCAN single point, 2 runs (spin-polarised): 17 s (16 atoms, 75 k-points, light settings) and 8.3 min (64 atoms, 50 k-points) on 16 vCPUs (AMD EPYC).", "r²SCAN single point with band energies (16 atoms, 200 k-points, bands at 61 k-points, spin-polarised): 49 s on 16 vCPUs (AMD EPYC).", "Together these used 4.6 vCPU-hours."]}}